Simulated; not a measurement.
{"formula": "Sr2Ag2In3", "space_group": "C2/m", "property": "relaxed structure and formation energy", "method": {"name": "r²SCAN", "program": "dft", "known_error": "On alloys and other crystals with few anions or none in our tests, it missed measured formation enthalpies by 0.05 eV per atom and volumes by 1.5% on average. Its competing phases and elements may have used any of our builds. Put on one zero, their energies agreed within 0.13 meV per atom in nine of ten, but about one magnetic run in fifty ended in another state."}, "notes": ["A learned potential took the relaxation's first steps, and DFT finished it. No distortion of lower symmetry was looked for, except any that an order of spins or orbitals brings, so the crystal may be unstable against one.", "The hull is built from a list of measured and predicted phases of these elements, in the same method. Most of those were relaxed by a learned potential and then loosely by DFT, which in a few left the potential's cell as it was.", "In our tests the cohesive energies of 22 transition metals missed by 0.4 eV per atom on average, and a compound carries its elements' errors in proportion.", "The states at the Fermi level are averaged over about 0.1 eV.", "A label such as In1 counts that element's sites, in the structure's order.", "The formation energy is relative to fcc Sr (ferromagnetic in r²SCAN, unlike the real metal; the moments lower that metal by about 8 meV per Sr atom), fcc Ag and tetragonal In.", "Our list of phases has no other structure of this formula, so none was compared."], "values": {"formation_energy_eV_per_atom": -0.39, "energy_above_hull_meV_per_atom": 82, "cohesive_energy_eV_per_atom": 2.75, "band_gap_eV": 0.0, "states_at_fermi_level_per_eV_per_atom": 0.41, "unenhanced_sommerfeld_coefficient_mJ_per_K2_per_mol_of_atoms": 0.97, "density_g_per_cm3": 6.46, "volume_Å3_per_atom": 26.99, "magnetic_order": "none", "dimensions_of_bonding": 3, "is_polar": false, "nearest_neighbours_Å": {"Ag–In": 2.84, "Sr–Ag": 3.26}, "neighbours": {"Sr": "4 Ag (1 at 3.26, 2 at 3.43 and 1 at 3.48 Å), 8 In at 3.49 to 3.77 Å and 3 Sr (2 at 4.02 and 1 at 4.04 Å)", "Ag": "5 In (1 at 2.84, 2 at 2.86 and 2 at 3.00 Å), 4 Sr (1 at 3.26, 2 at 3.43 and 1 at 3.48 Å) and 1 Ag at 3.32 Å", "In1": "4 Ag at 2.86 Å, 2 In at 3.09 Å and 6 Sr (2 at 3.66 and 4 at 3.75 Å) [icosahedron]", "In2": "3 Ag (1 at 2.84 and 2 at 3.00 Å), 4 In (1 at 3.09, 2 at 3.42 and 1 at 3.51 Å) and 5 Sr (2 at 3.49, 2 at 3.62 and 1 at 3.77 Å)"}, "lowest_mixture_of_other_formulas": [{"formula": "SrIn2", "space_group": "P6_3/mmc", "share_of_atoms": 0.571, "formation_energy_eV_per_atom": -0.621, "structure_is_from": "the Materials Project"}, {"formula": "SrAg5", "space_group": "P6/mmm", "share_of_atoms": 0.286, "formation_energy_eV_per_atom": -0.181, "structure_is_from": "the Materials Project"}, {"formula": "SrAgIn", "space_group": "Imm2", "share_of_atoms": 0.143, "formation_energy_eV_per_atom": -0.459, "structure_is_from": "OQMD"}], "energy_above_that_mixture_meV_per_atom": 82}, "structure": {"cell": {"a": 11.538, "b": 4.668, "c": 7.941, "beta": 117.92}, "sites": [["Sr", "4i", 0.359, 0, 0.2256], ["Ag", "4i", 0.3645, 0, 0.7915], ["In", "2a", 0, 0, 0], ["In", "4i", 0.1288, 0, 0.4406]], "relaxed_in": "r²SCAN", "before_relaxation": {"source": "a calculated one from the Alexandria database", "space_group": "C2/m", "cell": {"a": 11.587, "b": 4.707, "c": 7.968, "beta": 117}, "sites": [["Sr", "4i", 0.3575, 0, 0.2241], ["Ag", "4i", 0.363, 0, 0.7897], ["In", "2a", 0, 0, 0], ["In", "4i", 0.125, 0, 0.4413]]}}, "notes_on_the_results": {"notes": ["No moments survive from a start with parallel spins."]}, "run_times": {"relaxation_and_ground_state": ["The learned potential PET-MAD, first guess at the structure, which DFT may not use (7 atoms): 13 s on 4 vCPUs (AMD EPYC).", "r²SCAN single point, 3 runs (7 atoms): from 10 s (192 k-points, light settings) to 19 s (192 k-points, spin-polarised, light settings) on 4 vCPUs (AMD EPYC), summing to 45 s.", "r²SCAN single point (7 atoms, 480 k-points): 10 s on 16 vCPUs (AMD EPYC).", "r²SCAN relaxation (7 atoms, 240 k-points, 7 steps): 16 s on 16 vCPUs (AMD EPYC).", "r²SCAN single point with band energies (7 atoms, 240 k-points, bands at 339 k-points): 11 s on 16 vCPUs (AMD EPYC).", "Together these used 14 vCPU-minutes."]}}